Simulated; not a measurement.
{"formula": "CaTa4O11", "space_group": "P6_322", "property": "formation and cohesive energy", "units": {"formation energy": "eV per atom", "cohesive energy": "eV per atom"}, "notes": ["The measured volume is a single paper's, mostly at room temperature, and other papers' can differ from it by 1 or 2%.", "These energies are for 0 K, without zero-point motion, and without spin–orbit coupling unless their method names it.", "The starting structure is a measured one from the Crystallography Open Database, with 32 atoms in the primitive cell.", "A method without structure_from relaxed the crystal itself. Its time sums all of its runs on this crystal, with any search of magnetic orders. A method with structure_from starts from that ground state, whose runs its time leaves out, and so does one with relaxed_again_from, which then relaxes the crystal by its own method. Runs on elements and free atoms, which many crystals share, are mostly left out too. Machines differ, so like runs' times can differ severalfold. K-points are counted before symmetry."], "calculated": {"the local density approximation": [{"method": "LDA", "program": "our DFT code", "notes": ["Its PAW files were made for PBE, and in tests two programs' LDA formation energies typically differed by 0.01 eV per atom, and by 0.02 in oxides."], "values": {"formation energy": -3.299}, "volume_above_measured_percent": -2.5, "vCPU_hours": 0.28, "longest_run": "Our DFT code, LDA single point (32 atoms, 108 k-points): 35 s on 4 vCPUs (AMD EPYC)"}], "GGAs": [{"method": "BLYP", "program": "our DFT code", "values": {"formation energy": -3.109}, "volume_above_measured_percent": 5.3, "vCPU_hours": 0.27, "longest_run": "Our DFT code, BLYP single point (32 atoms, 32 k-points, spin-polarised): 37 s on 4 vCPUs (AMD EPYC)"}, {"method": "PBE", "program": "VASP 6.6.1", "values": {"formation energy": -2.944}, "volume_above_measured_percent": 2.7}, {"method": "PBE", "program": "our DFT code", "values": {"formation energy": -2.945}, "volume_above_measured_percent": 2.6, "vCPU_hours": 0.24, "longest_run": "Our DFT code, PBE single point (32 atoms, 108 k-points): 36 s on 4 vCPUs (AMD EPYC)"}, {"method": "PBEsol", "program": "our DFT code", "values": {"formation energy": -3.019}, "volume_above_measured_percent": -0.2, "vCPU_hours": 0.26, "longest_run": "Our DFT code, PBEsol single point (32 atoms, 32 k-points, spin-polarised): 32 s on 4 vCPUs (AMD EPYC)"}, {"method": "PBEsol", "program": "VASP 6.6.1", "values": {"formation energy": -3.022}, "volume_above_measured_percent": -0.1}, {"method": "revPBE", "program": "our DFT code", "values": {"formation energy": -2.787}, "volume_above_measured_percent": 4.2, "vCPU_hours": 0.29, "longest_run": "Our DFT code, revPBE single point (32 atoms, 32 k-points, spin-polarised): 39 s on 4 vCPUs (AMD EPYC)"}, {"method": "RPBE", "program": "our DFT code", "values": {"formation energy": -2.777}, "volume_above_measured_percent": 4.7, "vCPU_hours": 0.3, "longest_run": "Our DFT code, RPBE single point (32 atoms, 32 k-points, spin-polarised): 39 s on 4 vCPUs (AMD EPYC)"}], "GGAs with dispersion forces": [{"method": "BEEF-vdW", "program": "VASP 6.6.1", "values": {"formation energy": -2.951}, "volume_above_measured_percent": 3.2}, {"method": "optB86b-vdW", "program": "VASP 6.6.1", "values": {"formation energy": -3.117}, "volume_above_measured_percent": 0.9}, {"method": "optB88-vdW", "program": "VASP 6.6.1", "values": {"formation energy": -3.216}, "volume_above_measured_percent": 1.8}, {"method": "PBE+D3", "program": "our DFT code", "values": {"formation energy": -2.96}, "volume_above_measured_percent": 1.2, "vCPU_hours": 0.26, "longest_run": "Our DFT code, PBE+D3 single point (32 atoms, 108 k-points): 39 s on 4 vCPUs (AMD EPYC)"}, {"method": "rev-vdW-DF2", "program": "VASP 6.6.1", "values": {"formation energy": -3.107}, "volume_above_measured_percent": 1.2}, {"method": "revPBE+D3", "program": "our DFT code", "values": {"formation energy": -2.833}, "volume_above_measured_percent": 1.3, "vCPU_hours": 0.29, "longest_run": "Our DFT code, revPBE+D3 relaxation (32 atoms, 32 k-points, 6 steps): 35 s on 4 vCPUs (AMD EPYC)"}, {"method": "rVV10", "program": "VASP 6.6.1", "values": {"formation energy": -3.138}, "volume_above_measured_percent": 3.9}, {"method": "vdW-DF-cx", "program": "VASP 6.6.1", "values": {"formation energy": -3.051}, "volume_above_measured_percent": 0.2}, {"method": "vdW-DF2", "program": "VASP 6.6.1", "values": {"formation energy": -3.294}, "volume_above_measured_percent": 7.0}, {"method": "vdW-DF3-opt2", "program": "VASP 6.6.1", "values": {"formation energy": -3.144}, "volume_above_measured_percent": 0.9}], "meta-GGAs": [{"method": "MS2", "program": "VASP 6.6.1", "values": {"formation energy": -2.993}, "volume_above_measured_percent": -0.2}, {"method": "revTPSS", "program": "VASP 6.6.1", "notes": ["In our tests this functional took one or more elements, which it isn't run on, to energies that seem too low by over 0.1 eV per atom. A compound could do the same."], "values": {"formation energy": -2.934}, "volume_above_measured_percent": 1.1}, {"method": "r²SCAN", "program": "our DFT code", "values": {"formation energy": -3.216, "cohesive energy": 7.29}, "volume_above_measured_percent": 0.3, "vCPU_hours": 0.32, "longest_run": "Our DFT code, r²SCAN single point (32 atoms, 108 k-points): 36 s on 4 vCPUs (AMD EPYC)"}, {"method": "r²SCAN", "program": "VASP 6.6.1", "values": {"formation energy": -3.224, "cohesive energy": 7.26}, "volume_above_measured_percent": 0.3}, {"method": "r²SCAN", "program": "ABINIT 10.8.3", "notes": ["With this program's PAW files, the formation energies of some oxides, nitrides and fluorides lay 0.04 to 0.07 eV per atom from another program's in tests."], "values": {"formation energy": -3.214}, "volume_above_measured_percent": 0.3}, {"method": "r²SCAN+D3", "program": "our DFT code", "values": {"formation energy": -3.226}, "volume_above_measured_percent": -0.4, "vCPU_hours": 0.41, "longest_run": "Our DFT code, r²SCAN+D3 single point (32 atoms, 108 k-points): 45 s on 4 vCPUs (AMD EPYC)"}, {"method": "r²SCAN+D4", "program": "our DFT code", "values": {"formation energy": -3.252}, "volume_above_measured_percent": -0.2, "vCPU_hours": 0.3, "longest_run": "Our DFT code, r²SCAN+D4 single point (32 atoms, 108 k-points): 45 s on 4 vCPUs (AMD EPYC)"}, {"method": "r²SCAN+rVV10", "program": "our DFT code", "values": {"formation energy": -3.253, "cohesive energy": 7.44}, "volume_above_measured_percent": -0.4, "vCPU_hours": 0.32, "longest_run": "Our DFT code, r²SCAN+rVV10 single point (32 atoms, 32 k-points, spin-polarised): 36 s on 4 vCPUs (AMD EPYC)"}, {"method": "SCAN", "program": "VASP 6.6.1", "values": {"formation energy": -3.188}, "volume_above_measured_percent": -0.6}, {"method": "r²SCAN+rVV10, corrected for spin–orbit coupling", "program": "our DFT code", "structure_from": "r²SCAN+rVV10", "spin_orbit_shift_from": {"formation energy": "r²SCAN+rVV10+SOC in our DFT code"}, "values": {"formation energy": -3.249}, "vCPU_hours": 0.25, "longest_run": "Our DFT code, r²SCAN+rVV10+SOC single point with band energies (32 atoms, 32 k-points, bands at 13 k-points): 29 s on 16 vCPUs (AMD EPYC)"}, {"method": "r²SCAN, corrected for spin–orbit coupling", "program": "our DFT code", "structure_from": "r²SCAN", "spin_orbit_shift_from": {"formation energy": "r²SCAN+SOC in our DFT code"}, "values": {"formation energy": -3.212}, "vCPU_hours": 0.48, "longest_run": "Our DFT code, r²SCAN+SOC single point with band energies (32 atoms, 32 k-points, with a search for the band edges over many further k-points): 78 s on 16 vCPUs (Intel Xeon)"}], "hybrid functionals": [{"method": "B3LYP", "program": "our DFT code", "values": {"formation energy": -3.25}, "volume_above_measured_percent": 2.3, "vCPU_hours": 1.0, "longest_run": "Our DFT code, B3LYP relaxation (32 atoms, 18 k-points, 6 steps): 1.7 min on 16 vCPUs (AMD EPYC)"}, {"method": "HSE06", "program": "our DFT code", "values": {"formation energy": -3.059}, "volume_above_measured_percent": -0.1, "vCPU_hours": 1.1, "longest_run": "Our DFT code, HSE06 relaxation (32 atoms, 18 k-points, 5 steps): 63 s on 16 vCPUs (AMD EPYC)"}, {"method": "HSE06", "program": "VASP 6.6.1", "values": {"formation energy": -3.053}, "volume_above_measured_percent": -0.5}, {"method": "HSE06+D3", "program": "our DFT code", "values": {"formation energy": -3.029}, "volume_above_measured_percent": -1.9, "vCPU_hours": 0.87, "longest_run": "Our DFT code, HSE06 single point with band energies (32 atoms, 18 k-points, bands at 3 k-points): 54 s on 16 vCPUs (AMD EPYC)"}, {"method": "HSEsol", "program": "our DFT code", "values": {"formation energy": -3.135}, "volume_above_measured_percent": -2.0, "vCPU_hours": 1.8, "longest_run": "Our DFT code, HSEsol relaxation (32 atoms, 18 k-points, 7 steps): 4.3 min on 16 vCPUs (AMD EPYC)"}, {"method": "PBE0", "program": "our DFT code", "values": {"formation energy": -3.08}, "volume_above_measured_percent": -0.1, "vCPU_hours": 0.96, "longest_run": "Our DFT code, PBE0 relaxation (32 atoms, 18 k-points, 5 steps): 77 s on 16 vCPUs (AMD EPYC)"}, {"method": "r²SCAN0", "program": "our DFT code", "values": {"formation energy": -3.26}, "volume_above_measured_percent": -1.3, "vCPU_hours": 0.85, "longest_run": "Our DFT code, r²SCAN0 relaxation (32 atoms, 18 k-points, 5 steps): 58 s on 16 vCPUs (AMD EPYC)"}, {"method": "r²SCANh", "program": "our DFT code", "values": {"formation energy": -3.233}, "volume_above_measured_percent": -0.4, "vCPU_hours": 0.8, "longest_run": "Our DFT code, r²SCANh relaxation (32 atoms, 18 k-points, 5 steps): 68 s on 16 vCPUs (AMD EPYC)"}, {"method": "HSE06, corrected for spin–orbit coupling", "program": "our DFT code", "structure_from": "HSE06", "spin_orbit_shift_from": {"formation energy": "r²SCAN+SOC in our DFT code"}, "values": {"formation energy": -3.055}, "vCPU_hours": 3.1, "longest_run": "Our DFT code, HSE06+SOC single point with band energies (32 atoms, 18 k-points, bands at 3 k-points): 11 min on 16 vCPUs (Intel Xeon)"}]}, "without_a_value": [{"methods": ["AM05 in VASP"], "why": "It ran, and gave no value of this that we count. Its report says: Elemental O couldn't be calculated in AM05, so there is no formation energy."}, {"methods": ["LAK in VASP"], "why": "It gave no result. The electrons did not reach self-consistency."}, {"methods": ["r²SCAN-L in VASP"], "why": "Our set-up doesn't run it."}, {"methods": ["OFR2 in VASP"], "why": "Our set-up doesn't run it."}]}